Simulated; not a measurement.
{"formula": "Rb2ScInBr6", "space_group": "R-3", "property": "Bader charges", "method": {"name": "r²SCAN+rVV10, with Bader's analysis of the density", "program": "our DFT code", "known_error": "In our tests on over 100 crystals, our DFT code's and VASP's mean charges of an element differed by 0.01 e in the median, and by about 0.3 e at most, in perchlorates, where our DFT code's match a calculation with all the electrons."}, "notes": ["A Bader charge is not an oxidation state: in a salt it's usually smaller, and in an alloy it also counts how the atoms share the space.", "Our own script averages the atoms' charges, and gives any maximum of the density on a bond between two like atoms of a non-metal or metalloid to those atoms.", "The remaining notes are on the crystal's structure and ground state.", "The gap of a halide in r²SCAN+rVV10 is typically 25 to 35% too narrow, by our tests."], "values": {"mean_charges_e": {"Rb": 0.87, "Sc": 1.92, "In": 0.75, "Br": -0.74}, "mean_basin_volumes_Å3": {"Rb": 31.0, "Sc": 10.4, "In": 30.0, "Br": 41.2}}, "structure": {"cell": {"a": 8.236, "c": 17.968}, "sites": [["Rb", "6c", 0, 0, 0.2485], ["Sc", "3a", 0, 0, 0], ["In", "3b", 0, 0, 0.5], ["Br", "18f", 0.0449, 0.4363, 0.7508]], "relaxed_in": "r²SCAN+rVV10", "starting_structure": "a calculated one from the Alexandria database"}, "ground_state": {"method": "r²SCAN+rVV10", "program": "our DFT code", "energy_above_hull_meV_per_atom": 36, "magnetic_order": "none"}, "run_times": {"this_property": ["Our DFT code, r²SCAN+rVV10 single point with Bader charges (10 atoms, 5×5×5 k-mesh): 21 s on 4 vCPUs (Intel Xeon)."]}}